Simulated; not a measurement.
{"formula": "Tl2AgGaF6", "space_group": "Fm-3m", "property": "spin–orbit splittings at the band edges", "method": {"name": "r²SCAN with spin–orbit coupling", "program": "dft", "known_error": "In our tests on 11 semiconductors with no atom heavier than tellurium, r²SCAN's split-off energies were typically 5% under the measured ones (in Carrier and Wei, arXiv:cond-mat/0403409), while its gaps are usually too narrow, and its spin splittings have had only one test against measurement (Sakano et al., arXiv:1205.3005)."}, "notes": ["The bands, and so the gap, were made self-consistent with spin–orbit coupling, with no atom moved.", "The crystal has an inversion, which with time reversal keeps every level twofold, so no band's spins are split.", "The remaining notes are on the crystal's structure and ground state.", "r²SCAN puts Cu's and Ag's filled d levels too high, so such a compound's gap is typically 1 to 2 eV too narrow, and can close.", "With spin–orbit coupling a gap in r²SCAN is usually too narrow, so it needn't be nearer the real one than the gap without."], "structure": {"cell": {"a": 8.601}, "sites": [["Tl", "8c", 0.25, 0.25, 0.25], ["Ag", "4a", 0, 0, 0], ["Ga", "4b", 0.5, 0.5, 0.5], ["F", "24e", 0.2796, 0, 0]], "relaxed_in": "r²SCAN", "starting_structure": "a calculated one from the Alexandria database"}, "values": {"r²SCAN_gap_without_the_coupling_eV": 3.24, "r²SCAN_gap_with_the_coupling_eV": 3.02, "valence_top_at": "X", "conduction_bottom_at": "X", "valence_spin_splitting_meV": 0, "valence_spin_splitting_coefficient_α_eV_Å": 0, "conduction_spin_splitting_meV": 0, "conduction_spin_splitting_coefficient_α_eV_Å": 0}, "ground_state": {"method": "r²SCAN", "program": "dft", "energy_above_hull_meV_per_atom": 0, "magnetic_order": "none"}, "notes_on_the_results": {"notes": ["Without the coupling, neither edge is a threefold level that lies clear of the other bands, so no split-off energy is given."]}, "run_times": {"this_property": ["r²SCAN+SOC single point with band energies (10 atoms, 4×4×4 k-mesh, with a search for the band edges over many further k-points): 17 s on 16 vCPUs (Intel Xeon)."]}}